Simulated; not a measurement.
{"formula": "Cs5TlCl6", "space_group": "C2/m", "property": "orbital make-up of the electronic states", "method": {"name": "r²SCAN+rVV10, with Löwdin's projections of the states", "program": "our DFT code", "known_error": "In our tests on 61 crystals, our DFT code and VASP agreed within 0.05 eV on a centre and 1 point on a share nine times in ten, but another choice of orbitals often changes a share by 10 to 60% of itself, and typically moves a centre by 0.1 eV, or by 0.3 for an early metal's d and 0.7 for a metal's p."}, "notes": ["Our DFT code projects the states on free atoms' orbitals, made orthogonal by Löwdin's method, and our own script averages over energy, so counts and shares are approximate.", "A shell's centre is the mean energy of the middle 80% of its filled states, over all its element's atoms, and its marks are the means around their 10% and 90% points. Its count includes its share of the bonds, so a formally empty shell has one too.", "Energies are from the valence-band top, and states are counted down to −17 eV. A shell may have gaps between its marks, so its centre is a mean and needn't be a level. Weight in a distant band can pull a mark far out, and the centre too.", "The shares of the highest filled and the lowest empty state are means over any states that are degenerate with them. Those within 0.3 eV can differ, since a flatter band nearby can outweigh that state.", "The empty d shell of Cs isn't projected on, so the other atoms' shares take in part of that weight.", "These states are calculated without spin–orbit coupling, which would split Cs 5p and Tl 6p.", "The remaining notes are on the crystal's structure and ground state.", "Without spin–orbit coupling, the gap in r²SCAN+rVV10 of a halide of Tl or Pb is typically about 10% too narrow.", "With spin–orbit coupling a gap in r²SCAN+rVV10 is usually too narrow, so it needn't be nearer the real one than the gap without."], "caution": "Some of these results are doubtful; see the notes after them.", "values": {"filled_shells": {"Cs 5p": {"electrons_per_atom": 6.0, "centre_eV": -6.48, "lower_mark_eV": -6.7, "upper_mark_eV": -6.3}, "Tl 6s": {"electrons_per_atom": 1.9, "centre_eV": -2.88, "lower_mark_eV": -3.6, "upper_mark_eV": 0.0}, "Tl 6p": {"electrons_per_atom": 0.7, "centre_eV": null, "lower_mark_eV": null, "upper_mark_eV": -1.1}, "Cl 3p": {"electrons_per_atom": 5.8, "centre_eV": -1.0, "lower_mark_eV": -1.5, "upper_mark_eV": -0.7}}, "shares_within_0.3_eV_of_the_valence_band_top_percent": {"Cl 3p": 71, "Tl 6s": 25, "the rest": 3}, "shares_within_0.3_eV_of_the_conduction_band_bottom_percent": {"Tl 6p": 51, "Cl 3p": 7, "the rest": 42}, "shares_of_the_highest_filled_state_percent": {"Cl 3p": 72, "Tl 6s": 25, "the rest": 3}, "shares_of_the_lowest_empty_state_percent": {"Tl 6p": 48, "Cl 3p": 6, "the rest": 46}}, "structure": {"cell": {"a": 8.364, "b": 14.477, "c": 8.352, "beta": 109.53}, "sites": [["Cs", "2a", 0, 0, 0], ["Cs", "4g", 0, 0.3303, 0], ["Cs", "4h", 0, 0.1657, 0.5], ["Tl", "2d", 0, 0.5, 0.5], ["Cl", "4i", 0.2633, 0, 0.7444], ["Cl", "8j", 0.2394, 0.3406, 0.7409]], "relaxed_in": "r²SCAN+rVV10", "starting_structure": "a calculated one from the Alexandria database"}, "ground_state": {"method": "r²SCAN+rVV10", "program": "our DFT code", "energy_above_hull_meV_per_atom": 44, "magnetic_order": "none"}, "notes_on_the_results": {"notes": ["Part of Tl 6p lies far down, among the s bands, which pull its lower mark down to −13.3 eV, and can pull its centre too, which comes out at −3.33 eV, so neither is given as a value.", "The highest energy at which Cs 5p holds most of the states is −6.26 eV, and the next band begins 2.60 eV above that.", "The rest of the states lies in shells that aren't named, such as most elements' outer s, or in no orbital, as between the atoms. At the conduction-band bottom it is so large that the named shells are a poor description. Most metals' empty p shells aren't projected on, so their neighbours' counts and shares take in part of that weight."]}, "run_times": {"this_property": ["Our DFT code, r²SCAN+rVV10 single point with density of states (12 atoms, 4×4×4 k-mesh, 448-point k-mesh for the density of states): 61 s on 16 vCPUs (Intel Xeon)."]}}